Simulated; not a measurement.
{"material": "amorphous Zn₄₆In₂₆Zr₁₅Ga₁₃ oxide", "nominal_atomic_percent": {"Ga": 5.54, "In": 11.09, "O": 57.36, "Zn": 19.62, "Zr": 6.4}, "how_its_cells_were_made": "The learned potential PET-MAD-S 1.6 cooled 6 melts of about 100 atoms (starting temperature 2900 to 3200 K) at 64 to 190 K/ps, with its pressure corrected to DFT's, to 45% of their starting temperature, and then to 300 K in a few ps. VASP, in r²SCAN+rVV10 without spin, then relaxed each glass's atoms and volume at 0 K. Springs kept the hot anions from pairing. So fast a quench leaves more disorder than a real glass has, and the composition may really crystallise or unmix.", "cell": "Number 1 of 6. One cell's values scatter about the glass's.", "atoms_in_the_cell": {"Ga": 5, "In": 11, "O": 58, "Zn": 20, "Zr": 7}, "structure": {"method": "A learned potential's quench, last relaxed in r²SCAN+rVV10 by our DFT code.", "cubic_cell_side_angstrom": 10.867, "positions_angstrom": {"Ga": [[9.91, 1.05, 0.98], [1.88, 6.97, 6.67], [3.14, 9.99, 5.96], [3.79, 8.45, 8.26], [7.9, 2.84, 10.01]], "In": [[10.09, 6.83, 4.48], [7.13, 10.49, 0.65], [9.53, 0.45, 8.86], [1.77, 10.01, 3.03], [9.04, 3.92, 6.49], [4.83, 2.1, 2.72], [6.62, 4.26, 4.35], [2.4, 3.95, 7.99], [0.54, 1.45, 5.74], [5.96, 5.74, 7.82], [2.03, 1.92, 0.57]], "O": [[3.35, 2.9, 9.96], [6.88, 2.66, 2.95], [4.61, 3.21, 4.55], [2.22, 9.01, 1.07], [4.22, 3.6, 1.49], [5.55, 7.82, 8.04], [6.31, 5.84, 2.85], [3.81, 9.17, 3.0], [7.51, 2.71, 5.59], [10.16, 9.97, 10.32], [1.72, 10.59, 5.04], [7.28, 0.01, 4.65], [5.42, 1.82, 7.52], [1.09, 6.38, 0.42], [9.72, 7.05, 9.2], [8.61, 2.44, 8.31], [6.09, 2.95, 10.09], [0.68, 0.37, 1.63], [3.29, 5.97, 3.51], [0.27, 8.46, 3.21], [8.67, 10.83, 2.09], [1.62, 2.61, 4.32], [8.47, 5.47, 5.04], [2.64, 0.27, 10.13], [2.77, 1.96, 7.4], [5.73, 8.05, 4.36], [3.29, 0.83, 1.9], [9.71, 2.4, 2.25], [0.08, 5.52, 3.14], [3.57, 10.29, 7.8], [0.07, 7.03, 6.33], [5.74, 8.52, 1.4], [2.44, 5.26, 6.37], [4.22, 4.96, 8.68], [5.68, 5.55, 5.76], [7.95, 10.69, 7.61], [0.2, 0.26, 7.5], [4.47, 0.15, 5.17], [0.11, 1.79, 10.3], [1.35, 3.68, 1.48], [9.1, 6.94, 0.99], [9.8, 2.86, 4.71], [3.21, 8.18, 6.24], [4.07, 8.55, 10.13], [9.18, 4.1, 10.51], [8.06, 5.32, 7.84], [0.11, 3.22, 7.04], [8.48, 7.99, 3.76], [7.41, 8.97, 10.06], [4.05, 6.16, 0.87], [8.35, 1.15, 10.66], [8.09, 8.22, 6.55], [0.93, 4.62, 9.28], [2.16, 7.44, 8.5], [5.35, 0.15, 10.43], [5.73, 0.16, 2.2], [6.42, 5.84, 10.12], [9.83, 0.17, 4.74]], "Zn": [[9.25, 6.93, 7.38], [9.2, 8.36, 10.55], [2.73, 7.34, 0.05], [9.54, 9.6, 3.29], [3.82, 4.98, 5.1], [10.54, 3.15, 8.93], [7.07, 9.03, 8.09], [1.84, 0.36, 8.34], [4.2, 1.98, 5.97], [2.82, 4.89, 2.01], [8.39, 5.78, 9.96], [0.67, 6.56, 9.34], [5.87, 7.7, 10.42], [7.78, 6.87, 2.29], [0.08, 7.13, 1.82], [8.66, 9.97, 5.87], [1.07, 10.04, 10.86], [0.13, 4.59, 0.27], [7.14, 7.08, 5.24], [7.2, 1.51, 7.04]], "Zr": [[4.73, 7.15, 2.77], [4.43, 1.36, 9.13], [8.43, 1.61, 3.81], [5.66, 9.98, 3.96], [0.25, 3.51, 3.3], [4.82, 4.46, 10.59], [4.1, 9.98, 0.92]]}}, "density": {"method": "The volume that VASP's r²SCAN+rVV10 gave after the learned potential's quench.", "known_error": "It was 4% from the measured density (root mean square) in 45 oxide glasses and dense films.", "g_per_cm3": 5.8}, "thermal_conductivity": {"method": "Calculated by the harmonic theory of Allen and Feldman, in r²SCAN+rVV10 without spin, by our plane-wave PAW DFT code. That relaxed the cell's atoms again at its volume, to 0.003 eV/Å, and found its force constants by perturbation theory, at 500 eV and Γ. They were interpolated to 4×4×4 wavevectors, with the long-ranged forces of the Born charges. A mode's diffusivity sums its couplings to the others by the heat flux, and we gave that sum's delta function a Gaussian's standard deviation of 0.97 meV, which is four spacings of the lower half of the modes. The modes have Bose–Einstein statistics, and the structure is frozen at every temperature. Anharmonicity, the long free paths of sound waves, any electrons' heat and a film's interfaces are left out.", "known_error": "It usually reads low, and it failed its check on films. For about 55 bulk oxide glasses at room temperature, it gave a median 0.8 of the measured value, and 0.65 to 1.1 for eight in ten. About a quarter of those were measured as diffusivities, which we multiplied by our own heat capacities. For 19 oxide and nitride films the median was 0.8 too, but that range was 0.5 to 1.6, and it predicted the changes between one laboratory's films no better than assuming none. In–Zn and In–Ga–Zn oxides read 0.45 to 0.75, and no oxide of Hf or Zr could be checked. Other temperatures are nearly unchecked, and the cold values can be much lower still, as Si₃N₄'s was at 100 K.", "at_300_k_w_per_m_k": 0.817, "along_x_y_and_z_at_300_k_w_per_m_k": [0.816, 0.821, 0.815], "by_temperature_w_per_m_k": {"100 K": 0.468, "150 K": 0.611, "200 K": 0.707, "250 K": 0.772, "300 K": 0.817, "400 K": 0.872, "500 K": 0.901, "600 K": 0.918}}, "dielectric_response": {"method": "Perturbation theory in r²SCAN+rVV10 by our DFT code, on a shifted 2×2×2 mesh, with the ions' part from the harmonic modes at Γ. One soft mode can dominate that part in a cell.", "known_error": "These weren't themselves checked against measurements. In 356 oxide cells both constants were a median 2% above those of a method in VASP, whose static constant erred by about 25% against measured oxides. That one was 1.6 to 1.8 times too high for five of nine films with much La or Zr, and only 0.4 to 0.6 of the four highest measured constants, those of Nb₂O₅, SrTa₂O₆, LaLuO₃ and a bismuth borate.", "electronic_dielectric_constant": 4.19, "static_dielectric_constant": 15.7, "mean_born_charges_e": {"Ga": 2.97, "In": 3.3, "O": -2.18, "Zn": 2.1, "Zr": 4.74}}, "notes_on_the_results": {"remarks": ["1 of the 6 melts showed Bragg peaks at first, and ended amorphous only when cooled again, faster."]}, "run_times": ["r²SCAN+rVV10 relaxation, perturbation theory with a field and Allen–Feldman sums in our DFT code (101 atoms): 552 s on 16 vCPUs (AMD EPYC)."]}